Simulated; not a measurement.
{"formula": "Ba4O3F2", "space_group": "C2/m", "property": "Seebeck coefficient against doping and temperature", "of": {"carriers": "holes"}, "method": {"name": "Boltzmann equation at a constant relaxation time, on HSE06's bands with spin–orbit coupling, as our own script fitted them to its levels and r²SCAN's", "program": "The DFT code and BoltzTraP2 26.3.1", "known_error": "In our only tests with gaps over 1 eV in r²SCAN, on three oxides and TiCoSb, whose gaps reach 2.2 eV, it fell short of all 14 measured coefficients, typically by a third."}, "notes": ["BoltzTraP2 interpolated the bands from 216 k-points that symmetry leaves distinct, and misses further points near the edges by about 1 meV.", "Each mass is that of one parabolic band with as many holes and the same conductivity or Seebeck coefficient.", "While one sign of carrier conducts, the coefficient depends on how the relaxation time changes with energy, and not on its length. The second set of values has scattering in proportion to the density of states, which in doped crystals missed measurements by more, nearly always falling short, and sometimes had the wrong sign.", "The highest power factor is sought among the dopings of 10¹⁷ to 10²¹ per cm³ that give the coefficient the carriers' own sign, and leave the Fermi level within 0.5 eV of the gap.", "Doping only moves the Fermi level in the static crystal's bands, which is crude at 10²¹ per cm³. Phonon drag and polarons are left out, and whether the crystal can be so doped or so heated isn't calculated.", "The remaining notes are on the crystal's structure and ground state.", "The gap in r²SCAN is typically 20 to 30% too narrow, by our tests."], "caution": "Some of these results are doubtful; see the notes after them.", "structure": {"cell": {"a": 13.149, "b": 3.882, "c": 9.948, "beta": 123.81}, "sites": [["Ba", "4i", 0.2326, 0, 0.2945], ["Ba", "4i", 0.4108, 0, 0.1117], ["O", "2a", 0, 0, 0], ["O", "4i", 0.2096, 0, 0.8254], ["F", "4i", 0.3627, 0, 0.6178]], "relaxed_in": "r²SCAN", "starting_structure": "a calculated one from the Alexandria database"}, "values": {"net_doping_per_cm3": [1e+18, 1e+19, 1e+20, 1e+21], "seebeck_coefficient_microvolt_per_K": {"300 K": [723, 525, 325, 118], "600 K": [762, 563, 364, 162], "900 K": [789, 591, 392, 192]}, "seebeck_coefficient_with_scattering_by_density_of_states_microvolt_per_K": {"300 K": [747, 548, 349, 136], "600 K": [759, 560, 361, 150], "900 K": [773, 574, 375, 170]}, "seebeck_coefficient_by_axis_microvolt_per_K": {"best conducting": {"300 K": [726, 528, 328, 119], "600 K": [762, 564, 365, 162], "900 K": [787, 589, 390, 189]}, "second": {"300 K": [664, 466, 266, 74], "600 K": [753, 555, 358, 177], "900 K": [817, 618, 421, 233]}, "third": {"300 K": [660, 462, 262, 60], "600 K": [779, 584, 389, 230], "900 K": [980, 782, 586, 414]}}, "conductivity_over_relaxation_time_1e18_per_ohm_m_s": {"300 K": [0.0056, 0.056, 0.55, 5.2], "600 K": [0.0044, 0.044, 0.44, 4.0], "900 K": [0.0033, 0.033, 0.33, 3.0]}, "conductivity_over_relaxation_time_by_axis_1e18_per_ohm_m_s": {"best conducting": {"300 K": [0.016, 0.16, 1.6, 15], "600 K": [0.013, 0.13, 1.3, 12], "900 K": [0.0094, 0.094, 0.94, 8.5]}, "second": {"300 K": [0.00087, 0.0087, 0.082, 0.49], "600 K": [0.00051, 0.0051, 0.05, 0.42], "900 K": [0.0004, 0.004, 0.04, 0.36]}, "third": {"300 K": [2.7e-05, 0.00027, 0.0025, 0.015], "600 K": [1.6e-05, 0.00016, 0.0016, 0.013], "900 K": [1.9e-05, 0.00019, 0.0019, 0.02]}}, "fermi_level_below_the_valence_band_top_eV": {"300 K": [-0.17, -0.11, -0.05, 0.03], "600 K": [-0.38, -0.26, -0.14, 0.0], "900 K": [-0.61, -0.43, -0.25, -0.05]}, "conductivity_mass_in_electron_masses": {"300 K": [5.1, 5.1, 5.1, 5.5], "600 K": [6.4, 6.4, 6.4, 7.0], "900 K": [8.6, 8.6, 8.7, 9.5]}, "seebeck_mass_in_electron_masses": {"300 K": [5.9, 5.9, 5.8, 4.4], "600 K": [4.0, 4.0, 3.9, 3.4], "900 K": [3.3, 3.3, 3.3, 3.0]}, "highest_power_factor_over_relaxation_time_1e10_W_per_m_K2_s": {"300 K": 8.9, "600 K": 11, "900 K": 11}, "doping_at_that_power_factor_per_cm3": {"300 K": 5e+20, "600 K": 7e+20, "900 K": 1e+21}, "seebeck_coefficient_at_that_power_factor_microvolt_per_K": {"300 K": 189, "600 K": 193, "900 K": 195}, "gap_of_these_bands_eV": 4.16}, "ground_state": {"method": "r²SCAN", "program": "dft", "energy_above_hull_meV_per_atom": 60, "magnetic_order": "none"}, "notes_on_the_results": {"notes": ["The holes are so heavy that they may hop rather than move in bands, which the calculation assumes.", "The bands are r²SCAN's, corrected by a fit to HSE06's own levels at 50 k-points. Near the edges the fit misses a point that is left out of it by about 2 meV, on average.", "The bands have a gap of 4.16 eV, against a gap of 3.24 eV in r²SCAN with spin–orbit coupling.", "Within 0.3 eV of their top, the valence bands have maxima at the zone-boundary point k = (0.5, 0.5, −0.5) (2 valleys), at the zone-boundary point k = (0.5, 0.5, 0) (one valley, 0.15 eV lower) and at the zone-boundary point k = (1, 0, 0) (one valley, 0.22 eV lower). Here k is in the reciprocal axes of the conventional cell. Valleys with a barrier of under 15 meV between them count as one.", "The values without an axis are for grains of all orientations side by side. In so low a symmetry the axes are the conductivity's principal ones, which are found anew at each doping and temperature. It can conduct under 5% as well along the second and along the third as it does at best, so the coefficient there is of little use."]}, "run_times": {"this_property": ["r²SCAN+SOC single point with band energies, 4 runs (9 atoms, 48 k-points): from 9 s (bands at 12 k-points) to 1.8 min (bands at 160 k-points) on 16 vCPUs (Intel Xeon), summing to 2.4 min.", "Gaussian-process model of a hybrid's correction to the bands, 3 runs: 2 s each on 4 vCPUs (AMD EPYC), summing to 6 s.", "HSE06+SOC single point with band energies, 2 runs (9 atoms, 30 k-points, light settings): 71 s (bands at 21 k-points) and 91 s (bands at 17 k-points) on 16 vCPUs (Intel Xeon).", "BoltzTraP2, band interpolation and Boltzmann transport (9 atoms, 11 bands, 216 irreducible k-points): 7 s on 4 vCPUs (AMD EPYC).", "BoltzTraP2, band interpolation and search for valleys (9 atoms, 11 bands, 216 irreducible k-points): 4 s on 4 vCPUs (AMD EPYC).", "Together these used 83 vCPU-minutes."]}}